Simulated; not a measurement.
{"formula": "CrFe2Ir", "space_group": "I-4m2", "property": "electric field gradients and quadrupole couplings", "method": {"name": "r²SCAN", "program": "dft", "known_error": "These runs use the DFT code's usual PAW data, as the ground state did."}, "notes": ["The gradients are for atoms at rest. Vzz is the tensor's principal value of largest size. A coupling is the size of eQVzz/h, for the isotope's tabulated quadrupole moment Q (Stone, IAEA, INDC(NDS)-0833, 2021). A site's number counts its element's sites in the structure's order.", "Spin–orbit coupling is left out, which can move the gradients at and beside Ir. In our tests it moved some heavy elements' by next to nothing, and Bi's in Bi₂Se₃ by over half.", "The gradients are those of the magnetic state, whose order, uneven filling of the orbitals or slight distortion can give a site a gradient or an asymmetry that the structure's symmetry forbids. Where it makes a site's atoms differ, the largest is given. An NQR line leaves out the hyperfine field of that order, which would split it.", "The remaining notes are on the crystal's structure and ground state.", "r²SCAN puts the magnetic metals Cr, Fe and Co too low in energy beside many of their compounds, so one that has been made can seem unstable, most of all where that element is among its competing phases.", "r²SCAN can give a metal moments that are too large, or that the real one lacks, and can choose the wrong order."], "caution": "Some of these results are doubtful; see the notes after them.", "values": {"sites": {"Cr": {"Vzz_1e21_V_per_m2": -2.16, "asymmetry": 0.0, "isotope": "53Cr", "quadrupole_coupling_size_MHz": 7.82, "highest_NQR_line_MHz": 3.91}, "Fe1": {"Vzz_1e21_V_per_m2": -5.35, "asymmetry": 0.0}, "Fe2": {"Vzz_1e21_V_per_m2": 2.26, "asymmetry": 0.0}, "Ir": {"Vzz_1e21_V_per_m2": 5.81, "asymmetry": 0.0, "Vzz_axis": "along c", "isotope": "191Ir", "quadrupole_coupling_size_MHz": 115, "highest_NQR_line_MHz": 57.3}}}, "structure": {"cell": {"a": 3.703, "c": 7.572}, "sites": [["Cr", "2a", 0, 0, 0], ["Fe", "2b", 0, 0, 0.5], ["Fe", "2c", 0, 0.5, 0.25], ["Ir", "2d", 0, 0.5, 0.75]], "relaxed_in": "r²SCAN", "starting_structure": "a calculated one from the Alexandria database"}, "ground_state": {"method": "r²SCAN", "program": "dft", "energy_above_hull_meV_per_atom": 62, "magnetic_order": "ferrimagnetic"}, "notes_on_the_results": {"notes": ["By Löwdin's projections in the DFT code, Ir's d orbitals hold 8.12 electrons, and dxy + dx²−y² − (dxz + dyz)/2 − dz² is +0.05, with z along the axis of Vzz. These counts move charge from anions to cations, so they compare only between sites with like neighbours, and to about 0.03 electron. A positive imbalance makes Vzz more positive, but uneven p orbitals, which aren't counted, often outweigh it.", "The gradient at Ir is less sure than the known error says.", "At Cr, Fe1 and Fe2, a coarser mesh of k-points may change the gradient by up to a quarter, or by 0.04 × 10²¹ V/m² where it is small."]}, "run_times": {"this_property": ["r²SCAN single point with electric field gradients (4 atoms, 21,296 k-points, spin-polarised): 83 s on 16 vCPUs (Intel Xeon).", "r²SCAN single point with electric field gradients on a coarser k-mesh as a check (4 atoms, 7,776 k-points, spin-polarised): 1.9 min on 4 vCPUs (Intel Xeon).", "r²SCAN single point (4 atoms, 3,888 k-points, spin-polarised): 92 s on 4 vCPUs (AMD EPYC).", "Together these used 36 vCPU-minutes."]}}